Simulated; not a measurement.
{"formula": "LaTm3S6", "space_group": "P2_1/m", "property": "electric field gradients and quadrupole couplings", "method": {"name": "r²SCAN", "program": "our DFT code", "known_error": "In our tests on 74 crystals, 83 quadrupole couplings of various elements lay typically 10% from the measured ones, and within 25% four times in five, though small ones can be far off."}, "notes": ["The gradients are for atoms at rest. Vzz is the tensor's principal value of largest size. A coupling is the size of eQVzz/h, for the isotope's tabulated quadrupole moment Q (Stone, IAEA, INDC(NDS)-0833, 2021). A site's number counts its element's sites in the structure's order.", "Any hyperfine field from the 4f moments of Tm is left out.", "The remaining notes are on the crystal's structure and ground state.", "Tm is calculated as trivalent, with its 4f electrons held in the core, so their moment and levels are left out. Its PAW file is pslibrary's, regenerated with an added f projector that was set by agreement with VASP.", "Tm's empty 4f level may really lie below the conduction band, and narrow the gap.", "The gap in r²SCAN is typically 20 to 30% too narrow, by our tests."], "structure": {"cell": {"a": 10.996, "b": 3.967, "c": 11.255, "beta": 108.93}, "sites": [["La", "2e", 0.0519, 0.25, 0.1965], ["Tm", "2e", 0.1614, 0.25, 0.5885], ["Tm", "2e", 0.4464, 0.25, 0.3338], ["Tm", "2e", 0.6783, 0.25, 0.0009], ["S", "2e", 0.1227, 0.25, 0.9635], ["S", "2e", 0.3921, 0.25, 0.5556], ["S", "2e", 0.478, 0.25, 0.1111], ["S", "2e", 0.7276, 0.25, 0.7693], ["S", "2e", 0.8003, 0.25, 0.2514], ["S", "2e", 0.918, 0.25, 0.5902]], "relaxed_in": "r²SCAN", "starting_structure": "a calculated one from the Materials Project"}, "values": {"sites": {"La": {"Vzz_1e21_V_per_m2": -3.81, "asymmetry": 0.32, "Vzz_axis": "at 84° to its shortest bond (to S)", "isotope": "139La", "quadrupole_coupling_size_MHz": 19.0, "highest_NQR_line_MHz": 4.03}, "Tm1": {"Vzz_1e21_V_per_m2": null}, "Tm2": {"Vzz_1e21_V_per_m2": null}, "Tm3": {"Vzz_1e21_V_per_m2": null}, "S1": {"Vzz_1e21_V_per_m2": -2.97, "asymmetry": 0.03, "isotope": "33S", "quadrupole_coupling_size_MHz": 4.99, "highest_NQR_line_MHz": 2.49}, "S2": {"Vzz_1e21_V_per_m2": -0.72, "asymmetry": 0.53, "isotope": "33S", "quadrupole_coupling_size_MHz": 1.21, "highest_NQR_line_MHz": 0.632}, "S3": {"Vzz_1e21_V_per_m2": 0.87, "asymmetry": 0.28, "isotope": "33S", "quadrupole_coupling_size_MHz": 1.47, "highest_NQR_line_MHz": 0.743}, "S4": {"Vzz_1e21_V_per_m2": -2.07, "asymmetry": 0.41, "isotope": "33S", "quadrupole_coupling_size_MHz": 3.47, "highest_NQR_line_MHz": 1.78}, "S5": {"Vzz_1e21_V_per_m2": -1.4, "asymmetry": 0.77, "isotope": "33S", "quadrupole_coupling_size_MHz": 2.35, "highest_NQR_line_MHz": 1.29}, "S6": {"Vzz_1e21_V_per_m2": -3.2, "asymmetry": 0.15, "isotope": "33S", "quadrupole_coupling_size_MHz": 5.38, "highest_NQR_line_MHz": 2.7}}}, "ground_state": {"method": "r²SCAN", "program": "our DFT code", "energy_above_hull_meV_per_atom": 0, "magnetic_order_without_4f_moments": "none"}, "notes_on_the_results": {"notes": ["In 10²¹ V/m², Vzz comes out as +5.8 (asymmetry 0.18) at Tm1, +6.93 (asymmetry 0.63) at Tm2 and −7.48 (asymmetry 0.28) at Tm3. That isn't given as a value, since the 4f electrons are frozen as a round shell, which leaves out their own gradient."]}, "run_times": {"this_property": ["Our DFT code, r²SCAN single point with electric field gradients (20 atoms, 90 k-points): 10 s on 16 vCPUs (AMD EPYC)."]}}